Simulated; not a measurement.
{"formula": "TiTaRhAu", "space_group": "P4mm", "property": "optical response and colour of a metal", "method": {"name": "r²SCAN", "program": "dft", "known_error": "In our tests on 21 metals, its reflectance near 633 nm missed the measured one by 4 percentage points in the median, but by 19 to 28 in copper, TiN and AuAl₂, and in an earlier test by 38 in VN."}, "notes": ["The spectrum is that of independent particles, without local fields or spin–orbit coupling. The free electrons' damping isn't calculated, but taken as 0.1 eV. The transitions between bands are smeared by 0.1 eV, and their lifetimes, which would smooth peaks and dips, are left out.", "A reflectance is a flat surface's at normal incidence, and the colour is that of its mirror reflection in daylight. They and ε are means over polarisations. The film is free-standing and has that mean ε, and the sunlight is AM1.5G. The sphere is far smaller than the wavelength, and a value for a range is a mean over photon energy. The dip is the lowest clear local minimum from 390 to 750 nm, and its place is only rough.", "r²SCAN puts the filled d bands of Au too high, so any transitions from them begin too low, in a true metal by some tenths of an eV.", "The lowest plasmon is taken as the first energy at which ε₁ rises through zero with an ε₂ under 2, or under 5 if that zero is sharp. The strongest peak of energy loss can lie far higher. Over 8 eV ε₁ often grazes zero, so the plasmon can be many eV wide, and another zero could have counted. Its energy hasn't been tested against measurement."], "values": {"unscreened_plasma_energy_of_free_electrons_eV": 3.54, "least_unscreened_plasma_energy_over_polarisations_eV": 2.22, "polarisation_of_plasmon_and_onset": "across c", "lowest_plasmon_eV": 13.26, "interband_onset_eV": null, "reflectance_percent": {"450 nm": 53, "550 nm": 54, "633 nm": 51, "650 nm": 52}, "permittivity_at_633_nm": {"ε1": 6.1, "ε2": 21}, "dip_in_reflectance": {"wavelength_nm": 620, "reflectance_percent": 51}, "interband_ε2": {"0.5 eV": 63, "0.75 eV": 45, "1 eV": 41, "1.25 eV": 32, "1.5 eV": 26, "2 eV": 21, "3 eV": 22, "5 eV": 11}, "colour_CIELAB": {"L*": 78, "a*": -2, "b*": 0, "C*": 2}, "sunlight_absorbed_by_an_opaque_piece_percent": 43, "daylight_through_a_10_nm_film_percent": 19, "width_of_hyperbolic_range_eV": 0.0, "absorption_of_a_small_sphere_in_water_um2_per_um3": {"400 to 700 nm": 10, "700 to 1350 nm": 4.3}, "mean_interband_ε2_from_800_to_2500_nm": 40}, "structure": {"cell": {"a": 3.242, "c": 6.207}, "sites": [["Ti", "1a", 0, 0, 0], ["Ta", "1b", 0.5, 0.5, 0.2804], ["Rh", "1a", 0, 0, 0.4894], ["Au", "1b", 0.5, 0.5, 0.7695]], "relaxed_in": "r²SCAN", "starting_structure": "a calculated one from the Alexandria database"}, "ground_state": {"method": "r²SCAN", "program": "dft", "energy_above_hull_meV_per_atom": 73, "magnetic_order": "none"}, "notes_on_the_results": {"notes": ["The free electrons' plasma energy is 3.54 eV (4.0 across c and 2.2 along c). The plasmon is given for light polarised across c, where the crystal conducts best. That polarisation's ε₁ first rises through zero at 0.81 eV, but with an ε₂ of 44 that is too damped to count as a plasmon. The lowest zero that is sharp, or has little loss, is the plasmon at 13.26 eV.", "Up to 8 eV, the mean ε₂ of the transitions between bands has a local peak of 61 at 0.6 eV. For light polarised across c, the ε₂ of the transitions between bands is already over 1 at 0.3 eV, the lowest energy that is looked at, so no onset is given. A clear window, in which it stays under 1 just above the plasmon, is looked for only where the plasmon lies under 5 eV.", "At 633 nm, depending on the polarisation, it reflects 54% across c and 45% along c, a contrast of 8 points by the unrounded values.", "The absorption of a small sphere of it in water has no strong, clear peak between 0.5 and 5 eV, but rises to 44 μm² per μm³ by 5 eV. The sphere's plasmon needs ε₁ near −3.5 and a small ε₂.", "From 2.91 eV to 3.80 eV, ε₁ is negative for one polarisation and positive for another, and that is the widest of several such stretches. But to count as hyperbolic it has to be larger in size than ε₂ in both, and no such range is 0.05 eV wide. Within that stretch it comes nearest at 3.59 eV, where ε is −3.0 + 14i across c and 3.8 + 18i along c."]}, "run_times": {"this_property": ["r²SCAN single point with independent-particle optics (4 atoms, 968 k-points, 484-point k-mesh for the optics, 68 bands, k·p interpolation between the k-points): 52 s on 4 vCPUs (AMD EPYC)."]}}